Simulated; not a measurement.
{"formula": "Li8CrS6", "space_group": "P6_3cm", "property": "magnetic ground state among collinear orders", "method": {"name": "r²SCAN", "program": "dft", "known_error": "On insulators without a U in our tests, it told rightly whether a magnet has a net moment or is an antiferromagnet in 124 of 135, missed measured ordered moments by 0.4 μB on average, and gave an order to 9 of 22 that really have none. Its competing phases and elements may have used any of our builds. Put on one zero, their energies agreed within 0.13 meV per atom in nine of ten, but about one magnetic run in fifty ended in another state."}, "notes": ["The moments are spins alone, and a site's is that within a sphere whose radius is about 0.4 of its atom's shortest bond."], "caution": "Some of these results are doubtful; see the notes after them.", "values": {"magnetic_order": "ferromagnetic", "kind_of_order_is_decided_in_this_method": false, "net_moment_μB_per_formula_unit": 2.0, "magnetisation_T": 0.087, "site_moments_μB": {"Cr": 1.82}, "list_of_orders": [{"order": "parallel spins", "energy_meV_per_magnetic_atom": 0}, {"order": "spins opposed in half of the Cr–Cr pairs at 6.62 Å and none at 6.83 Å", "energy_meV_per_magnetic_atom": 0.1}, {"order": "spins opposed in all of the Cr–Cr pairs at 6.62 Å and none at 6.83 Å", "energy_meV_per_magnetic_atom": 0.1}, {"order": "spins opposed in all of the Cr–Cr pairs at 6.62 Å and 2/3 at 6.83 Å", "energy_meV_per_magnetic_atom": 1.8}]}, "structure": {"cell": {"a": 6.828, "c": 13.244}, "sites": [["Li", "4b", "1/3", "2/3", 0], ["Li", "6c", 0.3176, 0, 0.138], ["Li", "6c", 0.3749, 0, 0.7725], ["Cr", "2a", 0, 0, 0.4044], ["S", "2a", 0, 0, 0.2362], ["S", "4b", "1/3", "2/3", 0.1865], ["S", "6c", 0.3044, 0, 0.9526]], "relaxed_in": "r²SCAN", "starting_structure": "a calculated one from the Materials Project"}, "ground_state": {"method": "r²SCAN", "program": "dft", "energy_above_hull_meV_per_atom": 75}, "notes_on_the_results": {"notes": ["By their coarse meshes of k-points, the list's energies can be several meV off.", "The magnetic order is undecided, since the lowest states are too close to rank with confidence. One of them has opposed spins and no net moment, and the values are for another.", "This is the lowest state found from seven collinear starts. The list's distances and energies, per Cr, are from rougher runs with fewer k-points, on the structure relaxed from parallel spins. With the full k-points, and relaxed only where that promised a gain, the best other state of short period (spins opposed in all of the pairs at 6.62 Å and none at 6.83 Å) lies 0.1 meV per Cr higher. An order that turns over less often, as with two layers up and two down, or unevenly, as with one spin in four, lies closer to parallel spins, at +0.1 meV per Cr with the full k-points, but isn't counted as the best other state. The gap depends on the order: in r²SCAN and on the same k-points, another state, with opposed spins and no net moment, has a gap that is 0.06 eV wider. In the rougher runs, an opposed order at +0.1 meV per Cr has a gap in r²SCAN that is 0.12 eV wider than parallel spins'. The list leaves out further states, from +1.9 up.", "Without a U, the gap in r²SCAN of a compound with moments on an open d shell can be several times too narrow."]}}